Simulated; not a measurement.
{"formula": "YZnAl", "space_group": "C2/m", "property": "magnetic ground state among collinear orders", "method": {"name": "r²SCAN", "program": "dft", "known_error": "On metals with no moment on V to Ni or in an f shell in our tests, it told rightly whether a magnet has a net moment or is an antiferromagnet in 4 of 7, gave moments to 7 of 18 that have no magnetic order, and made weak magnets' moments several times too large. Its competing phases and elements may have used any of our builds. Put on one zero, their energies agreed within 0.13 meV per atom in nine of ten, but about one magnetic run in fifty ended in another state."}, "notes": ["The moments are spins alone, and a site's is that within a sphere whose radius is about 0.4 of its atom's shortest bond.", "The polarisation is averaged over about 0.1 eV."], "caution": "Some of these results are doubtful; see the notes after them.", "values": {"magnetic_order": "ferromagnetic", "kind_of_order_is_decided_in_this_method": true, "net_moment_μB_per_formula_unit": 0.3, "magnetisation_T": 0.056, "site_moments_μB": {"Y": 0.11}, "spin_polarisation_at_fermi_level_percent": 21, "list_of_orders": [{"order": "parallel spins", "energy_meV_per_magnetic_atom": 0}, {"order": "no moments", "energy_meV_per_magnetic_atom": 10.0}]}, "structure": {"cell": {"a": 10.465, "b": 4.433, "c": 7.186, "beta": 132.65}, "sites": [["Y", "4i", 0.0324, 0, 0.2852], ["Zn", "4i", 0.337, 0, 0.2935], ["Al", "4i", 0.3335, 0, 0.8778]], "relaxed_in": "r²SCAN", "starting_structure": "a calculated one from the Alexandria database"}, "ground_state": {"method": "r²SCAN", "program": "dft", "energy_above_hull_meV_per_atom": 2}, "notes_on_the_results": {"notes": ["By their coarse meshes of k-points, the list's energies can be several meV off.", "DFT often gives a metal weak moments that the real one lacks, so this one's may not be real.", "This is the lowest state found from seven collinear starts. The list's distances and energies, per Y, are from rougher runs with fewer k-points, on the structure relaxed from parallel spins. With the two compared states relaxed and with the full k-points, the best other state lies 9.8 meV per Y higher."]}}